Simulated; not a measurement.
{"material": "amorphous La₂Hf₂O₇", "defect": "B in place of Hf", "method": "These results are calculated by density functional theory, in the hybrid HSE06 unless a key names another functional. The film is modelled by 6 periodic cells, with no surface, which were chosen from 8 for a low energy and a wide gap. First the learned potential PET-MAD-S 1.6 quenched them from the melt at about 80 K/ps, with springs to keep hot anions from pairing. r²SCAN then aged each by keeping whichever of over 100 local disturbances lowered it, and r²SCAN+rVV10 relaxed it to zero stress. Plain r²SCAN then relaxed its atoms once more. Each site is a random Hf atom of a cell. The film only relaxes about the defect, and isn't melted or annealed with it, so an impurity that was there during growth may be bonded otherwise. Our plane-wave PAW DFT code relaxed each charge at fixed volume and spin, first in r²SCAN (500 eV) from distorted starts and from the neighbouring charges' structures, and then in HSE06 (450 eV) from the best of those, at Γ. Spin–orbit coupling and zero-point motion are left out. Charged cells have Kumagai and Oba's correction, and vertical levels that of Gake et al., both in our own code, with the film's dielectric constants from perturbation theory in r²SCAN, at Γ in one to three of its cells.", "known_error": "In our tests, mostly on vacancies, H and main-group guests in oxides and nitrides, a site's thermodynamic level in HSE06 moved by 0.05 eV in VASP at the same structures (root mean square), by 0.2 in a cell four times as large, and by 0.2 with 60% more starts, which moved a mean of six sites by 0.1. Most hardly moved, and a few by 1 eV or more. Those starts moved HSE06's vertical levels by 0.4 eV, and formation energies in both HSE06 and r²SCAN by 0.2, apart from two sites in Si₃N₄. Where we compared them, HSE06's gaps of such cells lay from about 1.5 eV under measured ones (SiO₂ and AlN) to about 1 over (Nb₂O₅), so whether a level near an edge is in a real film's gap isn't settled.", "check_against_measurements": "In HSE06, eleven vertical levels in amorphous oxides were 0.9 eV from measured absorption, photoemission and detrapping energies (root mean square), which misses our bar of 0.6, though an absorption also has the attraction that these leave out. The error in a change was 1.2 eV, against 2.1 for predicting none. HSE06's thermodynamic levels in two silicate glasses failed against redox potentials in melts: under 80% of pairs were in order, and changes were worse than predicting none. A melt compensates each charge and these cells don't, and the errors follow the defect's charge, by about 1 eV for each unit.", "definitions": "A level is the Fermi level at which two relaxed charges are equal in energy, whatever barrier lies between them. A vertical level keeps the atoms of its first charge, and has no attraction between electron and hole. Each method's edges are its own highest filled and lowest empty levels of the same cell with nothing added. They can be tail states, and they and the film's own traps can lie on the miscoordinated atoms that a fast quench leaves. U is the level at which a charge gains an electron less that at which it loses one. It is given only at sites where every carrier is on or beside the defect, and the spin on the B changes in both steps with no bond between anions made or broken, so its mean needn't be the difference of the mean levels. A carrier counts as spread if under about half of it lies in a sphere of 15 atoms' volume. So small a cell can't hold a shallow, hydrogen-like state. A state with no unpaired electron is spin-restricted. Each method has its own state of each charge, which is the lowest that it found, except that one with a spread carrier has to be 0.7 eV lower to count, and one with a carrier trapped elsewhere 0.5 eV. Charges that weren't tried can be lower, as the film itself can trap further carriers. A bond is any contact within 0.45 Å of the covalent radii's sum that no third atom bridges at over 80°. Formation energies have the Fermi level at the method's own valence edge, and exchange atoms with α-rhombohedral B and hcp Hf. They leave out what the glass itself gained, where undoing the defect shows a gain. If the B held all the change, its formal valence would be the charge plus 4. An atom's spin or share is that in its Voronoi cell.", "charges_tried": ["0", "−1"], "site": "3 of 6", "place_angstrom": [0.87, 2.73, 1.65], "bonds_of_the_Hf_that_was_there_in_r2scan": "O at 2.03, O at 2.08, O at 2.10, O at 2.11, O at 2.12, O at 2.15 Å", "the_host_cells_atoms_by_number_of_bonds_in_r2scan": {"Hf": {"5": 3, "6": 16, "7": 1}, "La": {"5": 1, "6": 3, "7": 7, "8": 8, "9": 1}, "O": {"3": 20, "4": 47, "5": 3}}, "structure_before_relaxing_made_from_the_r2scan_host": {"lattice_angstrom": [[11.878, 0.213, 0.035], [0.215, 11.761, 0.107], [0.031, 0.102, 11.601]], "positions_angstrom": {"Hf1": [8.32, 0.22, 1.72], "Hf2": [8.9, 5.42, 9.93], "Hf3": [9.6, 3.2, 1.26], "Hf4": [8.86, 8.99, 3.37], "Hf5": [3.09, 10.81, 6.84], "Hf6": [11.25, 7.83, 5.2], "Hf7": [8.63, 0.11, 5.78], "Hf8": [8.34, 3.37, 7.38], "Hf9": [8.2, 1.29, 10.08], "Hf10": [3.01, 11.13, 1.53], "Hf11": [10.87, 5.51, 7.36], "Hf12": [6.69, 7.65, 9.82], "Hf13": [4.72, 1.98, 1.8], "Hf14": [6.96, 2.97, 3.93], "Hf15": [2.46, 3.64, 7.59], "Hf16": [12.36, 8.85, 8.2], "Hf17": [5.81, 8.55, 2.03], "Hf18": [3.46, 4.99, 1.31], "Hf19": [4.3, 4.86, 4.51], "La20": [11.92, 11.23, 11.11], "La21": [5.7, 1.19, 7.35], "La22": [5.98, 11.13, 4.28], "La23": [7.05, 5.65, 1.49], "La24": [11.6, 6.52, 1.8], "La25": [3.09, 8.28, 11.35], "La26": [5.18, 4.05, 9.68], "La27": [0.02, 12.08, 7.2], "La28": [9.1, 9.24, 11.42], "La29": [11.3, 2.83, 9.51], "La30": [7.27, 6.34, 5.54], "La31": [2.79, 1.07, 9.82], "La32": [2.66, 8.25, 4.17], "La33": [1.42, 5.57, 10.1], "La34": [-1.32, 3.19, 4.52], "La35": [8.71, 8.99, 7.62], "La36": [4.11, 7.35, 7.68], "La37": [5.72, 10.82, 10.55], "La38": [2.62, 1.7, 4.64], "La39": [11.44, -0.19, 3.33], "O40": [7.03, 1.4, 5.2], "O41": [1.76, 3.27, 9.64], "O42": [10.84, 7.6, 7.4], "O43": [2.39, 10.52, -0.37], "O44": [8.33, 1.93, 0.34], "O45": [7.36, 10.03, 2.22], "O46": [9.73, 1.57, 2.54], "O47": [10.02, 0.65, 9.77], "O48": [0.94, 5.0, 7.61], "O49": [10.21, 10.87, 1.39], "O50": [0.65, 0.71, 9.46], "O51": [1.02, 7.27, 0.22], "O52": [3.57, 5.73, 11.05], "O53": [6.6, 7.38, 7.77], "O54": [8.24, 3.83, 5.38], "O55": [6.61, 1.35, 2.47], "O56": [8.28, 1.33, 7.6], "O57": [9.63, 7.95, 1.83], "O58": [4.84, 8.41, 9.79], "O59": [9.13, 5.0, 0.32], "O60": [3.68, 9.11, 6.22], "O61": [1.93, 9.9, 2.62], "O62": [4.82, 9.22, 3.61], "O63": [3.64, 5.18, 8.39], "O64": [3.09, 3.83, 5.69], "O65": [1.45, 10.37, 8.0], "O66": [6.83, 5.65, 10.36], "O67": [10.8, 9.4, 4.0], "O68": [7.43, 9.58, 9.54], "O69": [8.7, 3.3, 9.53], "O70": [5.19, 3.88, 1.0], "O71": [4.59, 9.8, 0.91], "O72": [10.36, 1.11, 5.24], "O73": [10.9, 5.29, 9.55], "O74": [10.77, 5.75, 5.37], "O75": [11.31, 2.68, 0.22], "O76": [8.23, 3.85, 2.61], "O77": [10.13, 10.65, 6.89], "O78": [1.21, 0.68, 1.27], "O79": [7.32, 10.61, 6.35], "O80": [3.87, 0.41, 2.86], "O81": [4.89, 2.86, 3.86], "O82": [4.78, 6.4, 5.62], "O83": [0.61, 7.05, 3.71], "O84": [8.97, 8.03, 5.23], "O85": [11.13, 9.45, 9.7], "O86": [3.12, 5.68, 3.22], "O87": [3.99, 2.48, 8.36], "O88": [1.44, 4.62, 0.89], "O89": [6.41, 3.6, 7.66], "O90": [7.94, 11.42, 11.49], "O91": [1.64, 11.42, 5.45], "O92": [8.78, 5.41, 7.77], "O93": [8.81, 7.41, 9.81], "O94": [6.26, 4.95, 3.9], "O95": [1.96, 7.69, 9.03], "O96": [2.93, 2.95, 2.04], "O97": [4.73, 6.87, 1.54], "O98": [4.23, 11.32, 8.5], "O99": [11.12, 4.16, 2.37], "O100": [0.59, 2.06, 3.55], "O101": [10.52, 3.43, 7.15], "O102": [0.98, 8.34, 6.09], "O103": [6.22, 1.19, 9.64], "O104": [4.39, 12.73, 11.95], "O105": [6.98, 8.09, 11.87], "O106": [1.58, 1.91, 6.97], "O107": [7.24, 7.52, 3.21], "O108": [8.74, 11.14, 3.92], "O109": [4.19, 0.26, 5.72], "B110": [0.87, 2.73, 1.65]}}, "gap_in_hse06_ev": 5.34, "gap_in_r2scan_ev": 4.25, "levels": [{"charges": "0/−1", "above_valence_edge_in_hse06_ev": 0.92, "below_conduction_edge_in_hse06_ev": 4.42, "above_valence_edge_in_r2scan_ev": 0.26, "notes_on_hse06": ["Here the spin changes on the atoms beside the B, and hardly on the B itself."]}], "vertical_levels": [{"from_charge": "0", "to_charge": "−1", "above_valence_edge_in_hse06_ev": 2.59, "below_conduction_edge_in_hse06_ev": 2.75}], "states_in_hse06": [{"charge": "0", "unpaired_electrons": 1, "carriers": "on or beside the defect", "lowest_of_the_charges_tried_at_fermi_levels": "below 0.92 eV", "formation_energy_in_r2scan_ev": 5.81, "bonds_of_the_added_B": "O at 1.41, O at 1.48, O at 1.48, O at 1.52 Å", "atoms_with_most_spin": [{"atom": "O96", "spin": 0.68, "from_the_added_atom_angstrom": 1.5, "bonds": "B at 1.52, Hf at 2.45, La at 2.85 Å"}, {"atom": "O78", "spin": 0.3, "from_the_added_atom_angstrom": 1.5, "bonds": "B at 1.48, Hf at 2.34, La at 2.65, La at 2.89, La at 2.89 Å"}], "other_minima": [{"uncorrected_energy_over_this_in_hse06_ev": -0.28, "unpaired_electrons": 1, "carriers": "some trapped elsewhere in the film"}], "unpaired_electrons_tried_in_either_method": [1], "starts": {"HSE06": 4, "r²SCAN": 12}, "largest_force_ev_per_angstrom": 0.014, "relaxed_positions_of_atoms_that_moved_over_0.15_angstrom": {"Hf1": [7.93, 0.16, 1.71], "Hf2": [8.9, 5.1, 9.95], "Hf3": [9.43, 3.19, 1.72], "Hf4": [8.94, 9.06, 3.21], "Hf5": [3.0, 10.99, 7.04], "Hf6": [11.15, 7.62, 5.34], "Hf7": [8.77, 0.96, 5.07], "Hf8": [8.55, 3.14, 7.36], "Hf9": [8.48, 1.07, 10.18], "Hf10": [3.0, 10.67, 1.99], "Hf11": [10.94, 5.37, 7.57], "Hf12": [6.93, 7.67, 9.72], "Hf13": [4.43, 2.01, 1.47], "Hf14": [6.78, 2.93, 3.64], "Hf15": [2.6, 3.58, 7.63], "Hf16": [12.21, 9.21, 8.14], "Hf17": [5.75, 8.63, 1.84], "Hf18": [3.26, 5.79, 1.13], "La20": [11.71, 11.93, 12.0], "La22": [5.64, 10.84, 4.62], "La23": [7.75, 6.22, 1.29], "La24": [11.76, 6.72, 2.05], "La25": [2.85, 8.79, 10.87], "La26": [4.83, 4.35, 9.95], "La27": [-0.2, 12.48, 7.75], "La28": [9.5, 9.27, 11.1], "La29": [12.04, 3.71, 11.15], "La30": [7.72, 6.13, 5.83], "La31": [2.6, 1.13, 9.86], "La32": [2.64, 7.91, 4.22], "La33": [1.57, 6.01, 9.54], "La34": [-0.86, 3.46, 4.67], "La35": [8.57, 9.73, 7.11], "La36": [4.33, 7.56, 7.52], "La37": [5.85, 10.79, 10.39], "La39": [11.65, -0.91, 4.39], "O40": [6.69, 1.25, 4.82], "O41": [2.05, 3.66, 9.74], "O42": [11.15, 7.46, 7.5], "O43": [1.98, 10.75, 0.19], "O44": [9.04, 1.56, 0.44], "O45": [7.13, 10.31, 2.62], "O46": [8.73, 1.69, 3.06], "O47": [9.95, -0.17, 9.93], "O48": [1.03, 4.9, 7.41], "O49": [9.76, 10.63, 1.79], "O50": [0.25, 1.37, 10.21], "O51": [2.2, 7.57, 1.3], "O52": [3.52, 6.34, 10.76], "O53": [6.82, 7.34, 7.67], "O54": [8.58, 3.2, 5.21], "O55": [6.35, 1.59, 1.91], "O56": [8.67, 1.11, 7.12], "O57": [9.57, 7.78, 1.6], "O58": [5.1, 8.51, 9.64], "O59": [9.48, 4.42, 0.15], "O60": [3.73, 9.4, 6.14], "O61": [1.72, 9.77, 3.14], "O62": [4.37, 9.35, 3.18], "O63": [3.63, 5.35, 8.22], "O64": [3.24, 3.62, 5.7], "O65": [1.42, 10.74, 8.37], "O67": [10.92, 8.74, 3.66], "O68": [7.89, 9.42, 9.36], "O69": [8.8, 2.99, 9.45], "O70": [4.19, 3.88, 0.66], "O71": [4.44, 9.78, 0.65], "O72": [10.75, 1.25, 5.16], "O74": [10.24, 5.75, 5.66], "O75": [11.41, 2.27, 1.49], "O76": [7.67, 4.04, 2.18], "O77": [10.84, 10.45, 7.22], "O78": [1.1, 0.47, 2.34], "O79": [6.72, 10.72, 6.58], "O81": [4.7, 3.02, 3.41], "O82": [4.34, 6.6, 5.41], "O83": [0.54, 6.39, 4.17], "O85": [11.71, 8.93, 10.06], "O87": [4.15, 2.6, 8.57], "O88": [1.24, 5.19, 0.53], "O89": [6.66, 3.47, 7.36], "O90": [7.8, 11.41, 11.58], "O91": [1.63, 11.65, 5.7], "O92": [8.83, 5.21, 7.87], "O93": [8.89, 7.08, 10.39], "O94": [6.32, 4.74, 4.53], "O95": [2.18, 8.05, 8.57], "O96": [2.0, 2.11, 1.25], "O97": [5.11, 6.78, 1.54], "O98": [4.16, 11.38, 8.71], "O99": [10.41, 4.66, 2.69], "O100": [0.89, 2.68, 3.35], "O101": [10.7, 3.37, 7.14], "O102": [0.79, 8.67, 5.83], "O103": [6.76, 0.79, 9.27], "O104": [4.6, 12.81, 11.53], "O105": [6.98, 8.47, 11.76], "O106": [1.74, 1.76, 7.51], "O107": [7.3, 7.76, 3.04], "O108": [9.12, 10.82, 4.57], "O109": [4.05, 0.43, 5.86], "B110": [0.81, 1.91, 2.18]}}, {"charge": "−1", "unpaired_electrons": 0, "lowest_of_the_charges_tried_at_fermi_levels": "above 0.92 eV", "formation_energy_in_r2scan_ev": 6.07, "correction_included_in_hse06_ev": 0.31, "bonds_of_the_added_B": "O at 1.45, O at 1.48, O at 1.49, O at 1.55 Å", "other_minima": [{"uncorrected_energy_over_this_in_hse06_ev": 0.27, "unpaired_electrons": 0}], "unpaired_electrons_tried_in_either_method": [0], "starts": {"HSE06": 2, "r²SCAN": 9}, "largest_force_ev_per_angstrom": 0.026, "relaxed_positions_of_atoms_that_moved_over_0.15_angstrom": {"Hf1": [7.82, 0.19, 1.7], "Hf2": [8.92, 5.08, 9.98], "Hf3": [9.43, 3.18, 1.74], "Hf4": [8.91, 9.08, 3.22], "Hf5": [2.97, 10.95, 7.08], "Hf6": [11.1, 7.62, 5.37], "Hf7": [8.75, 0.99, 5.06], "Hf8": [8.56, 3.15, 7.35], "Hf9": [8.44, 1.07, 10.19], "Hf10": [2.88, 10.65, 2.04], "Hf11": [10.94, 5.36, 7.6], "Hf12": [6.93, 7.65, 9.73], "Hf13": [4.16, 2.06, 1.44], "Hf14": [6.67, 2.88, 3.56], "Hf15": [2.59, 3.59, 7.65], "Hf16": [12.17, 9.2, 8.15], "Hf17": [5.71, 8.67, 1.84], "Hf18": [3.27, 5.87, 1.13], "La20": [11.66, 11.95, 12.03], "La22": [5.59, 10.86, 4.62], "La23": [7.7, 6.23, 1.3], "La24": [11.74, 6.78, 2.08], "La25": [2.82, 8.84, 10.85], "La26": [4.81, 4.32, 10.0], "La27": [-0.22, 12.47, 7.79], "La28": [9.47, 9.28, 11.11], "La29": [12.15, 3.71, 11.31], "La30": [7.69, 6.07, 5.85], "La31": [2.56, 1.13, 9.89], "La32": [2.62, 7.9, 4.32], "La33": [1.54, 6.02, 9.58], "La34": [-0.83, 3.46, 4.67], "La35": [8.52, 9.73, 7.1], "La36": [4.32, 7.52, 7.56], "La37": [5.82, 10.79, 10.37], "La39": [11.63, -0.87, 4.34], "O40": [6.64, 1.28, 4.84], "O41": [2.08, 3.67, 9.78], "O42": [11.1, 7.45, 7.53], "O43": [1.93, 10.76, 0.21], "O44": [8.95, 1.57, 0.45], "O45": [7.06, 10.33, 2.64], "O46": [8.64, 1.67, 3.05], "O47": [9.91, -0.17, 9.96], "O48": [1.03, 4.92, 7.43], "O49": [9.67, 10.62, 1.81], "O50": [0.21, 1.38, 10.22], "O51": [2.24, 7.67, 1.25], "O52": [3.52, 6.37, 10.75], "O53": [6.8, 7.3, 7.69], "O54": [8.62, 3.21, 5.23], "O55": [6.21, 1.55, 1.93], "O56": [8.64, 1.12, 7.12], "O57": [9.55, 7.78, 1.61], "O58": [5.1, 8.51, 9.65], "O59": [9.5, 4.4, 0.17], "O60": [3.69, 9.36, 6.18], "O61": [1.66, 9.65, 3.19], "O62": [4.33, 9.34, 3.21], "O63": [3.63, 5.34, 8.25], "O64": [3.2, 3.63, 5.71], "O65": [1.39, 10.73, 8.41], "O67": [10.87, 8.75, 3.69], "O68": [7.88, 9.4, 9.36], "O69": [8.75, 2.98, 9.46], "O70": [4.18, 3.97, 0.69], "O71": [4.42, 9.84, 0.67], "O72": [10.72, 1.26, 5.15], "O74": [10.23, 5.74, 5.68], "O75": [11.38, 2.2, 1.5], "O76": [7.65, 4.02, 2.17], "O77": [10.79, 10.45, 7.3], "O78": [0.94, 0.32, 2.47], "O79": [6.67, 10.72, 6.57], "O80": [3.7, 0.4, 2.78], "O81": [4.59, 3.01, 3.39], "O82": [4.36, 6.57, 5.45], "O83": [0.51, 6.41, 4.19], "O85": [11.69, 8.9, 10.09], "O87": [4.15, 2.59, 8.56], "O88": [1.23, 5.31, 0.55], "O89": [6.66, 3.5, 7.31], "O90": [7.74, 11.42, 11.57], "O91": [1.58, 11.61, 5.76], "O92": [8.83, 5.2, 7.9], "O93": [8.88, 7.07, 10.43], "O94": [6.28, 4.7, 4.48], "O95": [2.15, 8.04, 8.57], "O96": [1.98, 2.1, 1.21], "O97": [5.12, 6.8, 1.54], "O98": [4.1, 11.34, 8.76], "O99": [10.43, 4.65, 2.69], "O100": [0.89, 2.6, 3.34], "O101": [10.7, 3.36, 7.16], "O102": [0.74, 8.67, 5.88], "O103": [6.74, 0.76, 9.23], "O104": [4.6, 12.96, 11.46], "O105": [6.96, 8.48, 11.76], "O106": [1.71, 1.77, 7.53], "O107": [7.27, 7.79, 3.03], "O108": [9.07, 10.83, 4.6], "O109": [4.0, 0.4, 5.91], "B110": [0.88, 1.77, 2.16]}}]}